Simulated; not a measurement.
{"formula": "CoIr4", "space_group": "I4/m", "property": "surface energy and work function", "of": {"face": "(1 0 1)", "terminations": ["Ir, with Ir at 0.62 Å, Ir at 1.29 Å and Ir at 1.91 Å beneath it as cut", "Co, with Ir at 0.65 Å beneath it as cut"]}, "method": {"name": "r²SCAN on a slab", "program": "dft", "known_error": "In our r²SCAN tests on four faces of Fe and Ni, work functions were 0.25 to 1.0 eV too low, and Fe's mean surface energy matched measurement; other magnets' are untested."}, "notes": ["The slab was started in the crystal's magnetic order, and no other was tried at the face.", "The surface stress is rough: in our test on one face of a metal, it went from 0.8 to 1.9 N/m with the mesh and the thickness.", "The moments are sizes, for each element's outermost atoms, however deep those lie. Each is within a sphere whose radius is about 0.4 of its atom's shortest bond, so a change in that bond at the face changes the value by that alone.", "The cut breaks 32.9 Ir–Ir (2.65 to 2.72 Å) and 28.2 Co–Ir (2.66 to 2.69 Å) bonds per nm², for the two new faces together.", "The slab's two sides differ, so its energy and stress are their means, and any pair of numbers is in the order of the terminations.", "The slab is bare and stoichiometric. A learned potential (PET-OMat) chose its cut and starting positions, from which r²SCAN relaxed it, with its middle held. A reconstruction may have been missed, and no other thickness was tried.", "The values leave out spin–orbit coupling.", "The remaining notes are on the crystal's structure and ground state.", "r²SCAN puts the magnetic metals Cr, Fe and Co too low in energy beside many of their compounds, so one that has been made can seem unstable, most of all where that element is among its competing phases.", "r²SCAN can give a metal moments that are too large, or that the real one lacks, and can choose the wrong order."], "caution": "The crystal's structure or ground state is in some doubt; see the notes after the results.", "values": {"mean_surface_energy_J_per_m2": 2.91, "work_function_eV": [5.2, 4.68], "mean_tensile_surface_stress_averaged_over_directions_N_per_m": 1.9, "outer_atoms_move_out_from_slab_middle_A": [{"Ir": -0.21}, {"Co": -0.18}], "moment_within_spheres_of_topmost_atoms_μB": [{"Co": 2.0}, {"Co": 2.18}], "their_moment_within_spheres_in_the_crystal_μB": [{"Co": 1.97}, {"Co": 1.97}]}, "structure": {"cell": {"a": 5.992, "c": 3.801}, "sites": [["Co", "2a", 0, 0, 0], ["Ir", "8h", 0.2015, 0.397, 0]], "relaxed_in": "r²SCAN", "starting_structure": "a calculated one from the Alexandria database", "slab": {"atoms": 80, "thickness_A": 12.8, "surface_cell": {"a": 4.64, "b": 18.38, "gamma": 94.8}}}, "ground_state": {"method": "r²SCAN", "program": "dft", "energy_above_hull_meV_per_atom": 6, "magnetic_order": "antiferromagnetic", "kind_of_order_is_decided_in_this_method": false}, "notes_on_the_results": {"notes": ["Another cut of this face gives 2.91 J/m².", "The remaining notes are on the crystal's structure and ground state.", "The magnetic order is undecided, since the lowest states are too close to rank with confidence."]}, "run_times": {"this_property": ["The learned potential PET-OMat, first guess at the structure, which DFT may not use (20 atoms): 19 s on 4 vCPUs (Intel Xeon).", "The learned potential PET-OMat, screening and relaxations of candidate slabs, 3 runs (at most 96 atoms): from 50 s to 76 s (both of those: 1 face) on 16 vCPUs (AMD EPYC), summing to 3.2 min.", "r²SCAN relaxation in a fixed cell, 6 runs (spin-polarised, cell with vacuum): from 87 s (20 atoms, 100 k-points, 5 steps) to 7.5 min (80 atoms, 16 k-points, 5 steps) on 16 vCPUs (AMD EPYC), summing to 34 min.", "r²SCAN single point, 10 runs (spin-polarised): from 94 s (20 atoms, 900 k-points) to 12 min (80 atoms, 36 k-points, cell with vacuum) on 16 vCPUs (AMD EPYC), summing to 58 min.", "Together these used 25 vCPU-hours.", "These runs were for 6 cuts of its faces together."]}}